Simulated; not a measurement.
{"formula": "NiGaTe", "space_group": "R-3m", "property": "Bader charges", "method": {"name": "r²SCAN+rVV10, with Bader's analysis of the density", "program": "our DFT code", "known_error": "In our tests on over 100 crystals, our DFT code's and VASP's mean charges of an element differed by 0.01 e in the median, and by about 0.3 e at most, in perchlorates, where our DFT code's match a calculation with all the electrons."}, "notes": ["A Bader charge is not an oxidation state: in a salt it's usually smaller, and in an alloy it also counts how the atoms share the space.", "Our own script averages the atoms' charges, and gives any maximum of the density on a bond between two like atoms of a non-metal or metalloid to those atoms.", "Electrons between the atoms, as in an electride, count as an atom's unless the density has a maximum there.", "The values leave out spin–orbit coupling."], "structure": {"cell": {"a": 3.963, "c": 25.367}, "sites": [["Ni", "6c", 0, 0, 0.1012], ["Ga", "6c", 0, 0, 0.1963], ["Te", "6c", 0, 0, 0.3919]], "relaxed_in": "r²SCAN+rVV10", "starting_structure": "a calculated one from the Alexandria database"}, "values": {"mean_charges_e": {"Ni": -0.32, "Ga": 0.45, "Te": -0.13}, "mean_basin_volumes_Å3": {"Ni": 13.6, "Ga": 14.4, "Te": 29.5}}, "ground_state": {"method": "r²SCAN+rVV10", "program": "our DFT code", "energy_above_hull_meV_per_atom": 35, "magnetic_order": "none"}, "run_times": {"this_property": ["Our DFT code, r²SCAN+rVV10 single point with Bader charges (6 atoms, 800 k-points): 23 s on 4 vCPUs (AMD EPYC)."]}}